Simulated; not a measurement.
{"formula": "MnSeO3", "space_group": "P2_1/c", "property": "orbital make-up of the electronic states", "method": {"name": "r²SCAN+U (U = 1.7 eV on Mn), with Löwdin's projections of the states", "program": "our DFT code", "known_error": "In our tests on eleven compounds of Cr to Ni, VASP's U, which acts on other orbitals than our DFT code's, gave the d states 1 to 9 points more of the valence edge, in one made the lowest empty state another band's, and moved the d states' centre up by up to 0.4 eV and the anion's p down by up to 0.6 in the five where those were compared, while another choice of orbitals often changes a share by 10 to 60% of itself."}, "notes": ["Our DFT code projects the states on free atoms' orbitals, made orthogonal by Löwdin's method, and our own script averages over energy, so counts and shares are approximate.", "A shell's centre is the mean energy of the middle 80% of its filled states, over all its element's atoms, and its marks are the means around their 10% and 90% points. Its count includes its share of the bonds, so a formally empty shell has one too.", "What a shell has below the lowest energy that is counted, as in the 2s bands of N, O and F, is left out, so its count can be short.", "Energies are from the valence-band top, and states are counted down to −12 eV. A shell may have gaps between its marks, so its centre is a mean and needn't be a level. Weight in a distant band can pull a mark far out, and the centre too.", "The U lowers the filled states of the shell that it acts on and raises the empty ones, so these figures depend on its size.", "The shares of the highest filled and the lowest empty state are means over any states that are degenerate with them. Those within 0.3 eV can differ, since a flatter band nearby can outweigh that state.", "The rest of the states lies in shells that aren't named, such as most elements' outer s, or in no orbital, as between the atoms. Most metals' empty p shells aren't projected on, so their neighbours' counts and shares take in part of that weight.", "These states are calculated without spin–orbit coupling, which would split Se 4p.", "The remaining notes are on the crystal's structure and ground state.", "In our tests on oxides of divalent Mn or Ni, the gap in r²SCAN with a U was mostly too narrow, by up to 1.8 eV.", "r²SCAN+U can choose the wrong magnetic order, or give one to a crystal that really has none."], "structure": {"cell": {"a": 8.057, "b": 8.353, "c": 10.51, "beta": 125.01}, "sites": [["Mn", "4e", 0.0253, 0.204, 0.0147], ["Mn", "4e", 0.3034, 0.1196, 0.8761], ["Se", "4e", 0.1383, 0.5031, 0.8314], ["Se", "4e", 0.4331, 0.6302, 0.21], ["O", "4e", 0.0287, 0.5119, 0.369], ["O", "4e", 0.0304, 0.0889, 0.641], ["O", "4e", 0.144, 0.1855, 0.3959], ["O", "4e", 0.2887, 0.705, 0.6555], ["O", "4e", 0.3381, 0.2096, 0.2337], ["O", "4e", 0.4719, 0.5849, 0.3845]], "relaxed_in": "r²SCAN+U (U = 1.7 eV on Mn)", "starting_structure": "a measured one from the Crystallography Open Database"}, "values": {"filled_shells": {"Mn 3d": {"electrons_per_atom": 5.1, "centre_eV": -2.48, "lower_mark_eV": -4.9, "upper_mark_eV": -0.6}, "Se 4p": {"electrons_per_atom": 2.1, "centre_eV": -5.89, "lower_mark_eV": -7.3, "upper_mark_eV": -2.1}, "O 2p": {"electrons_per_atom": 4.9, "centre_eV": -3.9, "lower_mark_eV": -7.0, "upper_mark_eV": -1.5}}, "shares_within_0.3_eV_of_the_valence_band_top_percent": {"Mn 3d": 50, "O 2p": 43, "Se 4p": 3, "the rest": 5}, "shares_within_0.3_eV_of_the_conduction_band_bottom_percent": {"Se 4p": 44, "O 2p": 22, "Mn 3d": 10, "the rest": 24}, "shares_of_the_highest_filled_state_percent": {"Mn 3d": 49, "O 2p": 44, "Se 4p": 2, "the rest": 4}, "shares_of_the_lowest_empty_state_percent": {"Se 4p": 43, "O 2p": 20, "Mn 3d": 10, "the rest": 26}}, "ground_state": {"method": "r²SCAN+U", "program": "our DFT code", "energy_above_hull_meV_per_atom": 0, "magnetic_order": "antiferromagnetic"}, "run_times": {"this_property": ["Our DFT code, r²SCAN+U single point with density of states (40 atoms, 36 k-points, 7×7×7 k-mesh for the density of states, spin-polarised): 6.6 min on 16 vCPUs (AMD EPYC)."]}}